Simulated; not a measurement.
{"formula": "Ca2B5O9Cl·H2O", "space_group": "P1", "property": "electric field gradients and quadrupole couplings", "method": {"name": "r²SCAN", "program": "dft", "known_error": "In our tests on 74 crystals, 83 quadrupole couplings of various elements lay typically 10% from the measured ones, and within 25% four times in five, though small ones can be far off."}, "notes": ["The gradients are for atoms at rest. Vzz is the tensor's principal value of largest size. A coupling is the size of eQVzz/h, for the isotope's tabulated quadrupole moment Q (Stone, IAEA, INDC(NDS)-0833, 2021). A site's number counts its element's sites in the structure's order.", "Our tests had no ²H. Where water or a CH₃, NH₃ or NH₄ group turns, a measured coupling is an average, and can be far smaller.", "The remaining notes are on the crystal's structure and ground state.", "The gap in r²SCAN is typically 20 to 30% too narrow, by our tests."], "caution": "Some of these results are doubtful; see the notes after them.", "values": {"sites": {"Ca1": {"Vzz_1e21_V_per_m2": -3.15, "asymmetry": 0.9, "isotope": "43Ca", "quadrupole_coupling_size_MHz": 3.1, "highest_NQR_line_MHz": 0.607}, "Ca2": {"Vzz_1e21_V_per_m2": 2.57, "asymmetry": 1.0, "isotope": "43Ca", "quadrupole_coupling_size_MHz": 2.53, "highest_NQR_line_MHz": 0.484}, "Ca3": {"Vzz_1e21_V_per_m2": 3.65, "asymmetry": 0.88, "isotope": "43Ca", "quadrupole_coupling_size_MHz": 3.6, "highest_NQR_line_MHz": 0.708}, "Ca4": {"Vzz_1e21_V_per_m2": 3.09, "asymmetry": 0.94, "isotope": "43Ca", "quadrupole_coupling_size_MHz": 3.05, "highest_NQR_line_MHz": 0.591}, "Ca5": {"Vzz_1e21_V_per_m2": -2.15, "asymmetry": 0.67, "isotope": "43Ca", "quadrupole_coupling_size_MHz": 2.12, "highest_NQR_line_MHz": 0.433}, "Ca6": {"Vzz_1e21_V_per_m2": -2.15, "asymmetry": 0.67, "isotope": "43Ca", "quadrupole_coupling_size_MHz": 2.12, "highest_NQR_line_MHz": 0.433}, "H1": {"Vzz_1e21_V_per_m2": 3.94, "asymmetry": 0.09, "isotope": "2H", "quadrupole_coupling_size_MHz": 0.272, "highest_NQR_line_MHz": 0.21}, "H2": {"Vzz_1e21_V_per_m2": 4.31, "asymmetry": 0.1, "isotope": "2H", "quadrupole_coupling_size_MHz": 0.298, "highest_NQR_line_MHz": 0.231}, "H3": {"Vzz_1e21_V_per_m2": 4.28, "asymmetry": 0.1, "isotope": "2H", "quadrupole_coupling_size_MHz": 0.296, "highest_NQR_line_MHz": 0.229}, "H4": {"Vzz_1e21_V_per_m2": 3.79, "asymmetry": 0.13, "isotope": "2H", "quadrupole_coupling_size_MHz": 0.262, "highest_NQR_line_MHz": 0.205}, "H5": {"Vzz_1e21_V_per_m2": 3.61, "asymmetry": 0.11, "isotope": "2H", "quadrupole_coupling_size_MHz": 0.249, "highest_NQR_line_MHz": 0.194}, "H6": {"Vzz_1e21_V_per_m2": 3.8, "asymmetry": 0.13, "isotope": "2H", "quadrupole_coupling_size_MHz": 0.263, "highest_NQR_line_MHz": 0.206}, "B1": {"Vzz_1e21_V_per_m2": 2.52, "asymmetry": 0.11, "isotope": "11B", "quadrupole_coupling_size_MHz": 2.47, "highest_NQR_line_MHz": 1.24}, "B2": {"Vzz_1e21_V_per_m2": -0.46, "asymmetry": 0.51, "isotope": "11B", "quadrupole_coupling_size_MHz": 0.451, "highest_NQR_line_MHz": 0.235}, "B3": {"Vzz_1e21_V_per_m2": -0.3, "asymmetry": 0.61, "isotope": "11B", "quadrupole_coupling_size_MHz": 0.296, "highest_NQR_line_MHz": 0.157}, "B4": {"Vzz_1e21_V_per_m2": -0.55, "asymmetry": 0.8, "isotope": "11B", "quadrupole_coupling_size_MHz": 0.542, "highest_NQR_line_MHz": 0.298}, "B5": {"Vzz_1e21_V_per_m2": 2.54, "asymmetry": 0.1, "isotope": "11B", "quadrupole_coupling_size_MHz": 2.49, "highest_NQR_line_MHz": 1.25}, "B6": {"Vzz_1e21_V_per_m2": 2.54, "asymmetry": 0.08, "isotope": "11B", "quadrupole_coupling_size_MHz": 2.49, "highest_NQR_line_MHz": 1.25}, "B7": {"Vzz_1e21_V_per_m2": -0.3, "asymmetry": 0.6, "isotope": "11B", "quadrupole_coupling_size_MHz": 0.297, "highest_NQR_line_MHz": 0.157}, "B8": {"Vzz_1e21_V_per_m2": 2.54, "asymmetry": 0.09, "isotope": "11B", "quadrupole_coupling_size_MHz": 2.49, "highest_NQR_line_MHz": 1.25}, "B9": {"Vzz_1e21_V_per_m2": -0.53, "asymmetry": 0.65, "isotope": "11B", "quadrupole_coupling_size_MHz": 0.525, "highest_NQR_line_MHz": 0.28}, "B10": {"Vzz_1e21_V_per_m2": -0.45, "asymmetry": 0.5, "isotope": "11B", "quadrupole_coupling_size_MHz": 0.438, "highest_NQR_line_MHz": 0.228}, "B11": {"Vzz_1e21_V_per_m2": 2.52, "asymmetry": 0.12, "isotope": "11B", "quadrupole_coupling_size_MHz": 2.47, "highest_NQR_line_MHz": 1.24}, "B12": {"Vzz_1e21_V_per_m2": 2.53, "asymmetry": 0.11, "isotope": "11B", "quadrupole_coupling_size_MHz": 2.48, "highest_NQR_line_MHz": 1.24}, "B13": {"Vzz_1e21_V_per_m2": -0.33, "asymmetry": 0.52, "isotope": "11B", "quadrupole_coupling_size_MHz": 0.32, "highest_NQR_line_MHz": 0.167}, "B14": {"Vzz_1e21_V_per_m2": -0.54, "asymmetry": 0.74, "isotope": "11B", "quadrupole_coupling_size_MHz": 0.53, "highest_NQR_line_MHz": 0.288}, "B15": {"Vzz_1e21_V_per_m2": -0.46, "asymmetry": 0.54, "isotope": "11B", "quadrupole_coupling_size_MHz": 0.45, "highest_NQR_line_MHz": 0.236}, "O1": {"Vzz_1e21_V_per_m2": 7.22, "asymmetry": 0.64, "isotope": "17O", "quadrupole_coupling_size_MHz": 4.47, "highest_NQR_line_MHz": 1.25}, "O2": {"Vzz_1e21_V_per_m2": 8.85, "asymmetry": 0.1, "isotope": "17O", "quadrupole_coupling_size_MHz": 5.48, "highest_NQR_line_MHz": 1.64}, "O3": {"Vzz_1e21_V_per_m2": 8.93, "asymmetry": 0.74, "isotope": "17O", "quadrupole_coupling_size_MHz": 5.53, "highest_NQR_line_MHz": 1.53}, "O4": {"Vzz_1e21_V_per_m2": -7.44, "asymmetry": 0.98, "isotope": "17O", "quadrupole_coupling_size_MHz": 4.61, "highest_NQR_line_MHz": 1.22}, "O5": {"Vzz_1e21_V_per_m2": 8.28, "asymmetry": 0.78, "isotope": "17O", "quadrupole_coupling_size_MHz": 5.13, "highest_NQR_line_MHz": 1.41}, "O6": {"Vzz_1e21_V_per_m2": 7.8, "asymmetry": 0.47, "isotope": "17O", "quadrupole_coupling_size_MHz": 4.83, "highest_NQR_line_MHz": 1.39}, "O7": {"Vzz_1e21_V_per_m2": 8.33, "asymmetry": 0.21, "isotope": "17O", "quadrupole_coupling_size_MHz": 5.16, "highest_NQR_line_MHz": 1.53}, "O8": {"Vzz_1e21_V_per_m2": 8.03, "asymmetry": 0.19, "isotope": "17O", "quadrupole_coupling_size_MHz": 4.97, "highest_NQR_line_MHz": 1.48}, "O9": {"Vzz_1e21_V_per_m2": 7.0, "asymmetry": 0.47, "isotope": "17O", "quadrupole_coupling_size_MHz": 4.33, "highest_NQR_line_MHz": 1.25}, "O10": {"Vzz_1e21_V_per_m2": 7.89, "asymmetry": 0.28, "isotope": "17O", "quadrupole_coupling_size_MHz": 4.89, "highest_NQR_line_MHz": 1.44}, "O11": {"Vzz_1e21_V_per_m2": 9.01, "asymmetry": 0.39, "isotope": "17O", "quadrupole_coupling_size_MHz": 5.58, "highest_NQR_line_MHz": 1.63}, "O12": {"Vzz_1e21_V_per_m2": 8.22, "asymmetry": 0.81, "isotope": "17O", "quadrupole_coupling_size_MHz": 5.09, "highest_NQR_line_MHz": 1.39}, "O13": {"Vzz_1e21_V_per_m2": -7.39, "asymmetry": 1.0, "isotope": "17O", "quadrupole_coupling_size_MHz": 4.57, "highest_NQR_line_MHz": 1.21}, "O14": {"Vzz_1e21_V_per_m2": 8.87, "asymmetry": 0.76, "isotope": "17O", "quadrupole_coupling_size_MHz": 5.49, "highest_NQR_line_MHz": 1.51}, "O15": {"Vzz_1e21_V_per_m2": -15.2, "asymmetry": 0.75, "isotope": "17O", "quadrupole_coupling_size_MHz": 9.41, "highest_NQR_line_MHz": 2.59}, "O16": {"Vzz_1e21_V_per_m2": 7.88, "asymmetry": 0.61, "isotope": "17O", "quadrupole_coupling_size_MHz": 4.88, "highest_NQR_line_MHz": 1.38}, "O17": {"Vzz_1e21_V_per_m2": -15.1, "asymmetry": 0.75, "isotope": "17O", "quadrupole_coupling_size_MHz": 9.35, "highest_NQR_line_MHz": 2.58}, "O18": {"Vzz_1e21_V_per_m2": 8.42, "asymmetry": 0.21, "isotope": "17O", "quadrupole_coupling_size_MHz": 5.21, "highest_NQR_line_MHz": 1.55}, "O19": {"Vzz_1e21_V_per_m2": 8.43, "asymmetry": 0.26, "isotope": "17O", "quadrupole_coupling_size_MHz": 5.22, "highest_NQR_line_MHz": 1.54}, "O20": {"Vzz_1e21_V_per_m2": 7.15, "asymmetry": 0.63, "isotope": "17O", "quadrupole_coupling_size_MHz": 4.42, "highest_NQR_line_MHz": 1.24}, "O21": {"Vzz_1e21_V_per_m2": 8.04, "asymmetry": 0.16, "isotope": "17O", "quadrupole_coupling_size_MHz": 4.98, "highest_NQR_line_MHz": 1.49}, "O22": {"Vzz_1e21_V_per_m2": 8.77, "asymmetry": 0.11, "isotope": "17O", "quadrupole_coupling_size_MHz": 5.43, "highest_NQR_line_MHz": 1.63}, "O23": {"Vzz_1e21_V_per_m2": 7.04, "asymmetry": 0.54, "isotope": "17O", "quadrupole_coupling_size_MHz": 4.36, "highest_NQR_line_MHz": 1.24}, "O24": {"Vzz_1e21_V_per_m2": 7.06, "asymmetry": 0.63, "isotope": "17O", "quadrupole_coupling_size_MHz": 4.37, "highest_NQR_line_MHz": 1.23}, "O25": {"Vzz_1e21_V_per_m2": 7.44, "asymmetry": 0.92, "isotope": "17O", "quadrupole_coupling_size_MHz": 4.61, "highest_NQR_line_MHz": 1.23}, "O26": {"Vzz_1e21_V_per_m2": 8.2, "asymmetry": 0.78, "isotope": "17O", "quadrupole_coupling_size_MHz": 5.07, "highest_NQR_line_MHz": 1.39}, "O27": {"Vzz_1e21_V_per_m2": 8.85, "asymmetry": 0.75, "isotope": "17O", "quadrupole_coupling_size_MHz": 5.48, "highest_NQR_line_MHz": 1.51}, "O28": {"Vzz_1e21_V_per_m2": -13.3, "asymmetry": 0.89, "isotope": "17O", "quadrupole_coupling_size_MHz": 8.22, "highest_NQR_line_MHz": 2.21}, "O29": {"Vzz_1e21_V_per_m2": 7.79, "asymmetry": 0.64, "isotope": "17O", "quadrupole_coupling_size_MHz": 4.82, "highest_NQR_line_MHz": 1.35}, "O30": {"Vzz_1e21_V_per_m2": 7.03, "asymmetry": 0.49, "isotope": "17O", "quadrupole_coupling_size_MHz": 4.35, "highest_NQR_line_MHz": 1.25}, "Cl1": {"Vzz_1e21_V_per_m2": 2.2, "asymmetry": 0.99, "isotope": "35Cl", "quadrupole_coupling_size_MHz": 4.35, "highest_NQR_line_MHz": 2.51}, "Cl2": {"Vzz_1e21_V_per_m2": 2.32, "asymmetry": 0.81, "Vzz_axis": "at 73° to the line to its nearest atom, an H", "isotope": "35Cl", "quadrupole_coupling_size_MHz": 4.59, "highest_NQR_line_MHz": 2.53}, "Cl3": {"Vzz_1e21_V_per_m2": 2.55, "asymmetry": 0.26, "Vzz_axis": "at 35° to the line to its nearest atom, an H", "isotope": "35Cl", "quadrupole_coupling_size_MHz": 5.05, "highest_NQR_line_MHz": 2.55}}}, "structure": {"cell": {"a": 6.292, "b": 6.48, "c": 17.49, "alpha": 84.04, "beta": 79.78, "gamma": 61.06}, "sites": [["Ca", "1a", 0, 0, 0], ["Ca", "1a", 0.0332, 0.4688, 0.152], ["Ca", "1a", 0.2106, 0.9092, 0.6691], ["Ca", "1a", 0.3111, 0.0375, 0.3379], ["Ca", "1a", 0.3616, 0.4742, 0.4852], ["Ca", "1a", 0.704, 0.4557, 0.8187], ["H", "1a", -0.0272, 0.9532, 0.1727], ["H", "1a", 0.4523, 0.9931, 0.8398], ["H", "1a", 0.6468, 0.937, 0.5115], ["H", "1a", 0.7347, 0.8868, 0.8303], ["H", "1a", 0.7218, 0.9881, 0.1545], ["H", "1a", 0.8223, 0.0448, 0.4972], ["B", "1a", 0.1515, 0.4347, 0.8604], ["B", "1a", 0.2361, 0.5876, 0.3276], ["B", "1a", 0.262, 0.4282, 0.7106], ["B", "1a", 0.371, 0.3228, 0.9707], ["B", "1a", 0.465, 0.4745, 0.1938], ["B", "1a", 0.5182, 0.8781, 0.9978], ["B", "1a", 0.5694, 0.4773, 0.0437], ["B", "1a", 0.6096, 0.0303, 0.6662], ["B", "1a", 0.6847, 0.364, 0.3035], ["B", "1a", 0.6819, 0.3642, 0.661], ["B", "1a", 0.7921, 0.4867, 0.5273], ["B", "1a", 0.829, 0.9197, 0.3348], ["B", "1a", 0.8848, 0.5143, 0.3775], ["B", "1a", 0.9066, 0.5894, 0.6365], ["B", "1a", 0.9232, 0.5454, 0.9934], ["O", "1a", 0.0719, 0.8466, 0.3347], ["O", "1a", 0.1112, 0.4459, 0.7863], ["O", "1a", 0.109, 0.6049, 0.6568], ["O", "1a", 0.1365, 0.4593, 0.3834], ["O", "1a", 0.151, 0.507, 0.0131], ["O", "1a", 0.2571, 0.5209, 0.2469], ["O", "1a", 0.3487, 0.1025, 0.9827], ["O", "1a", 0.3636, 0.1852, 0.6813], ["O", "1a", 0.3702, 0.3801, 0.8838], ["O", "1a", 0.4293, 0.7203, 0.0112], ["O", "1a", 0.434, 0.4641, 0.1198], ["O", "1a", 0.4649, 0.546, 0.3472], ["O", "1a", 0.4588, 0.4823, 0.7173], ["O", "1a", 0.5899, 0.3029, 0.9918], ["O", "1a", 0.6038, 0.8563, 0.8216], ["O", "1a", 0.6274, 0.4464, 0.5814], ["O", "1a", 0.6617, 0.0723, 0.4888], ["O", "1a", 0.6641, 0.1416, 0.3153], ["O", "1a", 0.6649, 0.81, 0.6475], ["O", "1a", 0.6823, 0.4223, 0.2175], ["O", "1a", 0.7402, 0.7616, 0.3493], ["O", "1a", 0.7581, 0.4841, 0.4533], ["O", "1a", 0.7612, 0.8058, 0.9967], ["O", "1a", 0.7793, 0.1035, 0.6664], ["O", "1a", 0.8198, 0.4242, 0.0506], ["O", "1a", 0.871, 0.4026, 0.6806], ["O", "1a", 0.904, 0.3459, 0.3236], ["O", "1a", 0.8998, 0.9033, 0.1389], ["O", "1a", 0.9494, 0.467, 0.9142], ["O", "1a", 0.9575, 0.5397, 0.5503], ["Cl", "1a", 0.0408, 0.9708, 0.835], ["Cl", "1a", 0.2143, 0.9561, 0.5041], ["Cl", "1a", 0.3512, 1.0015, 0.1783]], "relaxed_in": "r²SCAN", "starting_structure": "a measured one from the Crystallography Open Database"}, "ground_state": {"method": "r²SCAN", "program": "dft", "energy_above_hull_meV_per_atom": 0, "magnetic_order": "none"}, "notes_on_the_results": {"notes": ["By Löwdin's projections, Cl1's p orbital along the axis of Vzz holds 1.83 electrons, and the two across it 1.86 each on average; Cl2's p orbital along the axis of Vzz holds 1.83 electrons, and the two across it 1.87 each on average; Cl3's p orbital along the axis of Vzz holds 1.84 electrons, and the two across it 1.86 each on average. These counts move charge from anions to cations, so they compare only between sites with like neighbours, and to about 0.03 electron. In our tests an imbalance of under 0.2 electron followed the gradient poorly.", "Where the asymmetry is near 1, Vzz's sign and axis say little."]}, "run_times": {"this_property": ["r²SCAN single point with electric field gradients (60 atoms, 70 k-points): 85 s on 16 vCPUs (Intel Xeon).", "r²SCAN single point (60 atoms, 70 k-points): 62 s on 16 vCPUs (AMD EPYC).", "Together these used 39 vCPU-minutes."]}}